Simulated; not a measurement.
{"formula": "Ca2Ir2AlSn3", "space_group": "Cm", "property": "Bader charges", "method": {"name": "r²SCAN, with Bader's analysis of the density", "program": "our DFT code", "known_error": "In our tests on over 100 crystals, our DFT code's and VASP's mean charges of an element differed by 0.01 e in the median, and by about 0.3 e at most, in perchlorates, where our DFT code's match a calculation with all the electrons."}, "notes": ["Sites are numbered by element in the order of the structure's list, and are given only where an element's atoms differ by 0.05 e or more.", "A Bader charge is not an oxidation state: in a salt it's usually smaller, and in an alloy it also counts how the atoms share the space.", "Our own script averages the atoms' charges, and gives any maximum of the density on a bond between two like atoms of a non-metal or metalloid to those atoms.", "Electrons between the atoms, as in an electride, count as an atom's unless the density has a maximum there.", "The values leave out spin–orbit coupling."], "structure": {"cell": {"a": 10.823, "b": 4.293, "c": 7.433, "beta": 89.81}, "sites": [["Ca", "2a", 0, 0, 0], ["Ca", "2a", 0.1312, 0, 0.5213], ["Ir", "2a", 0.2713, 0, 0.9924], ["Ir", "2a", 0.8449, 0, 0.5031], ["Al", "2a", 0.7328, 0, 0.8082], ["Sn", "2a", 0.4132, 0, 0.2968], ["Sn", "2a", 0.42, 0, 0.7044], ["Sn", "2a", 0.7026, 0, 0.2007]], "relaxed_in": "r²SCAN", "starting_structure": "a calculated one from the Open Quantum Materials Database"}, "values": {"mean_charges_e": {"Ca": 1.39, "Ir": -2.18, "Al": 1.51, "Sn": 0.03}, "charges_of_unlike_sites_e": {"Ir1": -2.39, "Ir2": -1.98, "Sn1": 0.09, "Sn2": -0.06, "Sn3": 0.06}, "mean_basin_volumes_Å3": {"Ca": 13.9, "Ir": 29.6, "Al": 11.0, "Sn": 25.0}}, "ground_state": {"method": "r²SCAN", "program": "our DFT code", "energy_above_hull_meV_per_atom": 91, "magnetic_order": "none"}, "run_times": {"this_property": ["Our DFT code, r²SCAN single point with Bader charges (8 atoms, 540 k-points): 22 s on 16 vCPUs (Intel Xeon)."]}}